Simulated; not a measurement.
{"material": "Mg on 3C-SiC(001)", "family": "contacts to silicon carbide", "design": {"semiconductor": "3C-SiC", "face": "(001)", "contact": "Mg"}, "name": "Mg on 3C-SiC(001)", "semiconductor": "3C-SiC", "semiconductor_face": "(001)", "contact": "Mg", "contact_structure": "hcp", "contact_space_group": "P6_3/mmc", "spin": "none, so any magnetic order is left out", "terminating_element": null, "segregated_element": null, "method": "Periodic cells of alternating semiconductor and contact, each with two interfaces and its own orientation of the contact, which takes the strain. The learned potential PET-MAD chose each cell's endings and arrangement. Our DFT code then relaxed all but the semiconductor's middle in r²SCAN (PAW, 480 eV). A barrier joins r²SCAN's Fermi level to the bulk's HSE06 band edges through the electrostatic potential in that middle, with spin–orbit coupling in the valence edge. It and the interface energy are means of the cell's two interfaces. The interface energy is against the bulk semiconductor and the strained contact, whose strain energy is the learned potential's, at the chemical potentials given, which are in the middle of any range that is left free, and against the pure element for any added atoms. That with no reservoir has each cell at the potentials that favour it least, of those that the two crystals allow. A relaxation has settled once its forces are under 0.12 eV/Å and the next step promises under 0.03 eV, or once they are under 0.35 eV/Å and two steps have gained under 0.03 eV.", "check_against_measurements": {"summary": "This method failed its comparison with measurements on such contacts. Against 8 published barriers of cleanly laid or reacted contacts on bare 6H-SiC, it was 0.39 eV off (root mean square), and 0.18 eV too high on average. Seven more, on oxygen-covered 3C-SiC, were 0.71 eV too low. Over all 15, the difference between two contacts was 0.51 eV off, which is worse than the 0.41 eV of predicting none, and had the right sign in only 12 of 23 pairs that differ by 0.2 eV or more. Most compounds, and interface energies, are unchecked. The calculated gaps are 0.11 to 0.14 eV under the measured ones in Hara's thesis (Kyoto University). So these values are this method's, and aren't known to be a real contact's.", "properties": {}}, "notes": ["every interface is clean and at 0 K; the search lets the outer 3 to 4 Å of each crystal mix, which for a reactive metal can take up most or all of the contact, as that may be only 11 Å thick", "the search is short and can miss the lowest arrangement, and the barriers have no image lowering or band bending", "the k-mesh is shifted to leave out the zone's centre, so states at a band's very edge aren't sampled; a negative barrier means that the Fermi level lies in the band, and its size is rough", "VASP supplied the band edges' small steps from the k-mesh to the true extrema, and the spin–orbit shift"], "electron_barrier_eV": 0.49, "hole_barrier_eV": 1.73, "hse06_band_gap_eV": 2.22, "interface_energy_J_per_m2": 1.71, "interface_energy_with_no_reservoir_J_per_m2": 2.01, "values_are": "means over the cells", "cells_without_a_result": 0, "barrier_standard_error_eV": 0.19, "barrier_standard_error_is": "from the 0.27 eV by which such a contact's cells usually scatter", "chemical_potentials_against_the_elements_eV": {"Si": -0.36, "C": -0.36, "Mg": 0.0}, "cells": [{"contact_face": "(10-11)", "contact_strains_percent": [2.5, -0.5], "area_angstrom2": 75.8, "formula": "C72Mg48Si80", "electron_barrier_eV": 0.47, "hole_barrier_eV": 1.75, "interface_energy_J_per_m2": 1.7, "rough_electron_barriers_at_the_semiconductors_upper_and_lower_faces_from_the_field_in_its_middle_eV": [0.36, 0.59], "k_mesh": [4, 2, 1], "largest_force_eV_per_angstrom": 0.064, "relaxation_settled": true, "thickest_mixed_layer_angstrom": 0.0, "contact_atoms": 48, "contact_atoms_over_3.6_angstrom_from_the_semiconductors": 32, "structure_from_the_learned_potential": {"lattice_angstrom": [[-6.157, 0.0, 0.0], [-3.079, -12.314, 0.0], [-1.382, -1.097, 36.175]], "species": ["Mg", "Mg", "Mg", "Mg", "Mg", "Mg", "Mg", "Mg", "Mg", "Mg", "Mg", "Mg", "Mg", "Mg", "Mg", "Mg", "Si", "Si", "Si", "Si", "Si", "Si", "Si", "Si", "C", "C", "C", "C", "C", "C", "C", "C", "Si", "Si", "Si", "Si", "Si", "Si", "Si", "Si", "C", "C", "C", "C", "C", "C", "C", "C", "Si", "Si", "Si", "Si", "Si", "Si", "Si", "Si", "C", "C", "C", "C", "C", "C", "C", "C", "Si", "Si", "Si", "Si", "Si", "Si", "Si", "Si", "C", "C", "C", "C", "C", "C", "C", "C", "Si", "Si", "Si", "Si", "Si", "Si", "Si", "Si", "C", "C", "C", "C", "C", "C", "C", "C", "Si", "Si", "Si", "Si", "Si", "Si", "Si", "Si", "C", "C", "C", "C", "C", "C", "C", "C", "Si", "Si", "Si", "Si", "Si", "Si", "Si", "Si", "C", "C", "C", "C", "C", "C", "C", "C", "Si", "Si", "Si", "Si", "Si", "Si", "Si", "Si", "C", "C", "C", "C", "C", "C", "C", "C", "Si", "Si", "Si", "Si", "Si", "Si", "Si", "Si", "C", "C", "C", "C", "C", "C", "C", "C", "Si", "Si", "Si", "Si", "Si", "Si", "Si", "Si", "Mg", "Mg", "Mg", "Mg", "Mg", "Mg", "Mg", "Mg", "Mg", "Mg", "Mg", "Mg", "Mg", "Mg", "Mg", "Mg", "Mg", "Mg", "Mg", "Mg", "Mg", "Mg", "Mg", "Mg", "Mg", "Mg", "Mg", "Mg", "Mg", "Mg", "Mg", "Mg"], "cartesian_positions_angstrom": [[-3.219, -6.055, -15.283], [-4.092, -2.962, -15.146], [-2.412, -9.141, -15.15], [-7.814, -12.194, -15.077], [-5.454, -8.343, -14.881], [-6.304, -5.193, -14.853], [-4.67, -11.421, -14.816], [-0.961, -2.158, -14.796], [-7.633, -7.158, -12.949], [-2.6, -4.23, -12.849], [-6.578, -10.302, -12.785], [-3.084, -1.172, -12.758], [-4.61, -6.44, -12.616], [-6.171, -0.141, -12.161], [-3.387, -9.341, -12.131], [-5.919, -3.341, -12.141], [-4.357, -1.532, -10.356], [-4.925, -10.776, -10.354], [-1.784, -1.526, -10.352], [-4.274, -4.644, -10.353], [-1.774, -4.609, -10.342], [-7.398, -7.696, -10.339], [-7.473, -10.765, -10.326], [-4.947, -7.706, -10.312], [-4.59, -3.081, -9.286], [-7.681, -6.151, -9.268], [-1.54, -3.063, -9.266], [-4.619, 0.0, -9.264], [-4.649, -12.307, -9.26], [-4.6, -6.161, -9.256], [-7.702, -9.23, -9.251], [-4.649, -9.246, -9.251], [-6.145, -3.07, -8.208], [-3.091, -12.309, -8.199], [-3.092, -9.236, -8.193], [-6.146, -6.126, -8.175], [-3.064, -6.181, -8.175], [-3.067, -3.078, -8.15], [-6.168, -12.311, -8.137], [-6.172, -9.232, -8.132], [-6.156, -1.534, -7.108], [-3.087, -10.775, -7.101], [-6.15, -4.593, -7.093], [-3.072, -4.629, -7.086], [-3.079, -7.709, -7.085], [-6.158, -7.674, -7.08], [-3.081, -1.539, -7.069], [-6.167, -10.773, -7.061], [-4.614, -4.614, -5.992], [-1.532, -4.614, -5.992], [-1.533, -1.539, -5.991], [-4.625, -1.538, -5.989], [-4.617, -7.693, -5.988], [-7.698, -7.694, -5.988], [-7.71, -10.775, -5.986], [-4.617, -10.774, -5.987], [-7.699, -9.234, -4.902], [-1.539, -6.154, -4.904], [-1.537, -3.077, -4.904], [-4.618, -9.234, -4.903], [-4.617, -6.153, -4.904], [-4.619, -3.077, -4.904], [-4.623, 0.0, -4.902], [-1.536, 0.0, -4.903], [-6.157, -12.314, -3.81], [-6.157, -9.236, -3.81], [-6.157, -6.157, -3.81], [-3.079, -12.314, -3.81], [-3.079, -9.236, -3.81], [-3.079, -6.157, -3.81], [-3.079, -3.079, -3.81], [-6.157, -3.079, -3.81], [-6.157, -10.775, -2.721], [-6.157, -7.696, -2.721], [-6.157, -4.618, -2.721], [-3.079, -10.775, -2.721], [-3.079, -7.696, -2.721], [-3.079, -4.618, -2.721], [-3.079, -1.539, -2.721], [-6.157, -1.539, -2.721], [-1.539, -1.539, -1.633], [-4.618, -10.775, -1.633], [-4.618, -7.696, -1.633], [-4.618, -1.539, -1.633], [-7.696, -10.775, -1.633], [-7.696, -7.696, -1.633], [-1.539, -4.618, -1.633], [-4.618, -4.618, -1.633], [-1.539, 0.0, -0.544], [-4.618, -9.236, -0.544], [-4.618, -6.157, -0.544], [-4.618, 0.0, -0.544], [-7.696, -9.236, -0.544], [-1.539, -6.157, -0.544], [-1.539, -3.079, -0.544], [-4.618, -3.079, -0.544], [-6.157, -3.079, 0.544], [-3.079, -12.314, 0.544], [-3.079, -9.236, 0.544], [-3.079, -3.079, 0.544], [-6.157, -12.314, 0.544], [-6.157, -9.236, 0.544], [-6.157, -6.157, 0.544], [-3.079, -6.157, 0.544], [-6.157, -1.539, 1.633], [-3.079, -10.775, 1.633], [-3.079, -7.696, 1.633], [-3.079, -1.539, 1.633], [-6.157, -10.775, 1.633], [-6.157, -7.696, 1.633], [-6.157, -4.618, 1.633], [-3.079, -4.618, 1.633], [-4.618, -4.618, 2.721], [-4.618, -1.539, 2.721], [-7.696, -10.775, 2.721], [-1.539, -4.618, 2.721], [-1.539, -1.539, 2.721], [-4.618, -10.775, 2.721], [-4.618, -7.696, 2.721], [-7.696, -7.696, 2.721], [-4.618, -3.079, 3.81], [-7.696, -12.314, 3.81], [-7.696, -9.236, 3.81], [-1.539, -3.079, 3.81], [-4.618, -12.314, 3.81], [-4.618, -9.236, 3.81], [-4.618, -6.157, 3.81], [-1.539, -6.157, 3.81], [-3.079, -6.153, 4.896], [-3.077, -3.087, 4.896], [-6.156, -12.312, 4.894], [-6.158, -6.151, 4.896], [-6.156, -3.087, 4.896], [-3.077, -12.311, 4.896], [-3.079, -9.243, 4.895], [-6.158, -9.242, 4.894], [-6.167, -7.697, 5.973], [-3.07, -1.543, 5.975], [-6.148, -1.542, 5.976], [-3.087, -7.698, 5.975], [-6.158, -10.778, 6.005], [-3.078, -10.776, 6.009], [-6.157, -4.619, 6.013], [-3.078, -4.62, 6.013], [-4.631, -7.698, 7.045], [-1.529, -1.545, 7.047], [-4.607, -1.546, 7.049], [-7.707, -7.697, 7.049], [-4.62, -10.779, 7.1], [-7.694, -10.78, 7.102], [-4.617, -4.621, 7.108], [-1.538, -4.621, 7.11], [-4.638, -9.226, 8.163], [-1.527, -0.015, 8.166], [-4.603, -0.017, 8.168], [-7.706, -9.228, 8.168], [-4.634, -6.174, 8.17], [-1.523, -3.067, 8.175], [-1.554, -6.172, 8.177], [-4.6, -3.07, 8.177], [-3.102, -8.997, 9.232], [-3.058, -0.257, 9.248], [-6.142, -0.255, 9.248], [-3.099, -6.409, 9.257], [-6.137, -2.834, 9.262], [-6.179, -6.416, 9.259], [-6.176, -8.98, 9.261], [-3.054, -2.837, 9.267], [-7.726, -10.796, 10.976], [-4.629, -4.675, 11.037], [-4.672, -10.738, 11.048], [-1.558, -4.558, 11.152], [-3.501, -7.784, 11.573], [-5.781, -1.518, 11.623], [-2.672, -1.487, 11.639], [-6.574, -7.655, 11.672], [-8.17, -9.432, 13.739], [-3.817, -3.27, 13.775], [-2.516, -6.17, 13.773], [-4.235, -0.1, 13.786], [-4.212, -11.984, 13.922], [-5.628, -5.77, 13.968], [-0.746, -2.883, 14.002], [-5.04, -8.93, 13.995], [-2.625, -1.561, 16.159], [-6.393, -10.797, 16.15], [-1.862, -4.63, 16.238], [-7.121, -7.701, 16.111], [-5.686, -0.888, 16.441], [-3.311, -10.105, 16.464], [-4.948, -3.942, 16.528], [-4.037, -7.005, 16.465], [-0.926, -2.819, 18.607], [-4.712, -12.077, 18.577], [-6.291, -5.919, 18.55], [-5.472, -9.008, 18.521], [-4.003, -2.053, 18.939], [-7.794, -11.312, 18.92], [-3.228, -5.118, 18.953], [-2.387, -8.22, 18.902]]}, "structure_relaxed_in_r2scan": {"lattice_angstrom": [[-6.157, 0.0, 0.0], [-3.079, -12.314, 0.0], [-1.329, -1.046, 36.141]], "species": ["Mg", "Mg", "Mg", "Mg", "Mg", "Mg", "Mg", "Mg", "Mg", "Mg", "Mg", "Mg", "Mg", "Mg", "Mg", "Mg", "Si", "Si", "Si", "Si", "Si", "Si", "Si", "Si", "C", "C", "C", "C", "C", "C", "C", "C", "Si", "Si", "Si", "Si", "Si", "Si", "Si", "Si", "C", "C", "C", "C", "C", "C", "C", "C", "Si", "Si", "Si", "Si", "Si", "Si", "Si", "Si", "C", "C", "C", "C", "C", "C", "C", "C", "Si", "Si", "Si", "Si", "Si", "Si", "Si", "Si", "C", "C", "C", "C", "C", "C", "C", "C", "Si", "Si", "Si", "Si", "Si", "Si", "Si", "Si", "C", "C", "C", "C", "C", "C", "C", "C", "Si", "Si", "Si", "Si", "Si", "Si", "Si", "Si", "C", "C", "C", "C", "C", "C", "C", "C", "Si", "Si", "Si", "Si", "Si", "Si", "Si", "Si", "C", "C", "C", "C", "C", "C", "C", "C", "Si", "Si", "Si", "Si", "Si", "Si", "Si", "Si", "C", "C", "C", "C", "C", "C", "C", "C", "Si", "Si", "Si", "Si", "Si", "Si", "Si", "Si", "C", "C", "C", "C", "C", "C", "C", "C", "Si", "Si", "Si", "Si", "Si", "Si", "Si", "Si", "Mg", "Mg", "Mg", "Mg", "Mg", "Mg", "Mg", "Mg", "Mg", "Mg", "Mg", "Mg", "Mg", "Mg", "Mg", "Mg", "Mg", "Mg", "Mg", "Mg", "Mg", "Mg", "Mg", "Mg", "Mg", "Mg", "Mg", "Mg", "Mg", "Mg", "Mg", "Mg"], "cartesian_positions_angstrom": [[-3.206, -6.081, -15.281], [-4.093, -3.021, -15.132], [-2.419, -9.166, -15.144], [-7.818, -12.239, -15.059], [-5.464, -8.374, -14.888], [-6.295, -5.252, -14.877], [-4.674, -11.466, -14.792], [-0.966, -2.224, -14.776], [-7.622, -7.195, -12.95], [-2.593, -4.299, -12.824], [-6.552, -10.346, -12.739], [-3.096, -1.241, -12.71], [-4.606, -6.483, -12.618], [-6.172, -0.16, -12.131], [-3.344, -9.329, -12.067], [-5.932, -3.428, -12.138], [-4.422, -1.535, -10.368], [-4.883, -10.773, -10.366], [-1.722, -1.529, -10.371], [-4.305, -4.64, -10.36], [-1.729, -4.598, -10.35], [-7.421, -7.687, -10.353], [-7.524, -10.761, -10.337], [-4.92, -7.7, -10.31], [-4.588, -3.075, -9.282], [-7.679, -6.142, -9.267], [-1.546, -3.053, -9.261], [-4.615, 0.002, -9.269], [-4.655, -12.303, -9.268], [-4.596, -6.154, -9.252], [-7.699, -9.226, -9.255], [-4.647, -9.247, -9.252], [-6.147, -3.065, -8.207], [-3.094, -12.305, -8.202], [-3.09, -9.234, -8.195], [-6.145, -6.117, -8.18], [-3.061, -6.181, -8.181], [-3.069, -3.075, -8.153], [-6.169, -12.31, -8.145], [-6.171, -9.226, -8.14], [-6.156, -1.529, -7.103], [-3.086, -10.773, -7.096], [-6.15, -4.591, -7.086], [-3.071, -4.626, -7.084], [-3.076, -7.707, -7.082], [-6.156, -7.672, -7.08], [-3.082, -1.535, -7.066], [-6.166, -10.771, -7.061], [-4.613, -4.612, -5.994], [-1.533, -4.612, -5.993], [-1.533, -1.537, -5.993], [-4.626, -1.534, -5.99], [-4.616, -7.69, -5.992], [-7.696, -7.692, -5.99], [-7.71, -10.773, -5.988], [-4.617, -10.773, -5.989], [-7.698, -9.234, -4.899], [-1.538, -6.153, -4.9], [-1.538, -3.075, -4.9], [-4.618, -9.232, -4.9], [-4.617, -6.152, -4.9], [-4.618, -3.075, -4.9], [-4.623, 0.002, -4.897], [-1.536, 0.001, -4.899], [-6.157, -12.314, -3.81], [-6.157, -9.236, -3.81], [-6.157, -6.157, -3.81], [-3.079, -12.314, -3.81], [-3.079, -9.236, -3.81], [-3.079, -6.157, -3.81], [-3.079, -3.079, -3.81], [-6.157, -3.079, -3.81], [-6.157, -10.775, -2.721], [-6.157, -7.696, -2.721], [-6.157, -4.618, -2.721], [-3.079, -10.775, -2.721], [-3.079, -7.696, -2.721], [-3.079, -4.618, -2.721], [-3.079, -1.539, -2.721], [-6.157, -1.539, -2.721], [-1.539, -1.539, -1.633], [-4.618, -10.775, -1.633], [-4.618, -7.696, -1.633], [-4.618, -1.539, -1.633], [-7.696, -10.775, -1.633], [-7.696, -7.696, -1.633], [-1.539, -4.618, -1.633], [-4.618, -4.618, -1.633], [-1.539, 0.0, -0.544], [-4.618, -9.236, -0.544], [-4.618, -6.157, -0.544], [-4.618, 0.0, -0.544], [-7.696, -9.236, -0.544], [-1.539, -6.157, -0.544], [-1.539, -3.079, -0.544], [-4.618, -3.079, -0.544], [-6.157, -3.079, 0.544], [-3.079, -12.314, 0.544], [-3.079, -9.236, 0.544], [-3.079, -3.079, 0.544], [-6.157, -12.314, 0.544], [-6.157, -9.236, 0.544], [-6.157, -6.157, 0.544], [-3.079, -6.157, 0.544], [-6.157, -1.539, 1.633], [-3.079, -10.775, 1.633], [-3.079, -7.696, 1.633], [-3.079, -1.539, 1.633], [-6.157, -10.775, 1.633], [-6.157, -7.696, 1.633], [-6.157, -4.618, 1.633], [-3.079, -4.618, 1.633], [-4.618, -4.618, 2.721], [-4.618, -1.539, 2.721], [-7.696, -10.775, 2.721], [-1.539, -4.618, 2.721], [-1.539, -1.539, 2.721], [-4.618, -10.775, 2.721], [-4.618, -7.696, 2.721], [-7.696, -7.696, 2.721], [-4.618, -3.079, 3.81], [-7.696, -12.314, 3.81], [-7.696, -9.236, 3.81], [-1.539, -3.079, 3.81], [-4.618, -12.314, 3.81], [-4.618, -9.236, 3.81], [-4.618, -6.157, 3.81], [-1.539, -6.157, 3.81], [-3.08, -6.15, 4.903], [-3.077, -3.087, 4.903], [-6.156, -12.309, 4.902], [-6.16, -6.15, 4.903], [-6.156, -3.087, 4.903], [-3.077, -12.309, 4.902], [-3.081, -9.242, 4.902], [-6.16, -9.242, 4.902], [-6.174, -7.696, 5.971], [-3.066, -1.542, 5.972], [-6.144, -1.541, 5.973], [-3.094, -7.696, 5.972], [-6.16, -10.777, 6.012], [-3.081, -10.776, 6.013], [-6.158, -4.618, 6.018], [-3.078, -4.619, 6.018], [-4.64, -7.695, 7.05], [-1.523, -1.543, 7.053], [-4.6, -1.544, 7.054], [-7.716, -7.697, 7.054], [-4.622, -10.776, 7.115], [-7.698, -10.778, 7.116], [-4.618, -4.619, 7.124], [-1.54, -4.619, 7.126], [-4.649, -9.214, 8.163], [-1.521, -0.022, 8.167], [-4.599, -0.024, 8.17], [-7.721, -9.219, 8.171], [-4.648, -6.182, 8.174], [-1.513, -3.058, 8.178], [-1.568, -6.181, 8.179], [-4.587, -3.059, 8.179], [-3.113, -8.984, 9.242], [-3.055, -0.258, 9.259], [-6.141, -0.263, 9.258], [-3.113, -6.413, 9.269], [-6.126, -2.825, 9.268], [-6.192, -6.419, 9.273], [-6.188, -8.975, 9.27], [-3.044, -2.819, 9.276], [-7.727, -10.811, 10.948], [-4.627, -4.668, 11.013], [-4.65, -10.733, 11.012], [-1.558, -4.543, 11.123], [-3.504, -7.79, 11.573], [-5.802, -1.524, 11.618], [-2.684, -1.477, 11.642], [-6.568, -7.673, 11.67], [-8.164, -9.453, 13.728], [-3.821, -3.296, 13.757], [-2.496, -6.18, 13.76], [-4.26, -0.13, 13.789], [-4.237, -11.99, 13.921], [-5.614, -5.771, 13.98], [-0.751, -2.883, 14.007], [-5.028, -8.906, 14.014], [-2.63, -1.58, 16.135], [-6.398, -10.802, 16.145], [-1.838, -4.643, 16.242], [-7.095, -7.698, 16.087], [-5.703, -0.888, 16.425], [-3.31, -10.087, 16.454], [-4.93, -3.933, 16.532], [-4.019, -6.983, 16.442], [-0.906, -2.811, 18.595], [-4.706, -12.054, 18.549], [-6.251, -5.907, 18.54], [-5.456, -8.976, 18.501], [-3.972, -2.051, 18.932], [-7.784, -11.302, 18.903], [-3.185, -5.108, 18.942], [-2.358, -8.199, 18.873]]}}, {"contact_face": "(10-11)", "contact_strains_percent": [4.0, -1.9], "area_angstrom2": 56.9, "formula": "C54Mg36Si60", "electron_barrier_eV": 0.52, "hole_barrier_eV": 1.71, "interface_energy_J_per_m2": 1.71, "k_mesh": [6, 4, 1], "largest_force_eV_per_angstrom": 0.046, "relaxation_settled": true, "thickest_mixed_layer_angstrom": 0.0, "contact_atoms": 36, "contact_atoms_over_3.6_angstrom_from_the_semiconductors": 24, "structure_from_the_learned_potential": {"lattice_angstrom": [[-6.157, 0.0, 0.0], [-3.079, -9.236, 0.0], [-1.396, -3.969, 36.224]], "species": ["Mg", "Mg", "Mg", "Mg", "Mg", "Mg", "Mg", "Mg", "Mg", "Mg", "Mg", "Mg", "Si", "Si", "Si", "Si", "Si", "Si", "C", "C", "C", "C", "C", "C", "Si", "Si", "Si", "Si", "Si", "Si", "C", "C", "C", "C", "C", "C", "Si", "Si", "Si", "Si", "Si", "Si", "C", "C", "C", "C", "C", "C", "Si", "Si", "Si", "Si", "Si", "Si", "C", "C", "C", "C", "C", "C", "Si", "Si", "Si", "Si", "Si", "Si", "C", "C", "C", "C", "C", "C", "Si", "Si", "Si", "Si", "Si", "Si", "C", "C", "C", "C", "C", "C", "Si", "Si", "Si", "Si", "Si", "Si", "C", "C", "C", "C", "C", "C", "Si", "Si", "Si", "Si", "Si", "Si", "C", "C", "C", "C", "C", "C", "Si", "Si", "Si", "Si", "Si", "Si", "C", "C", "C", "C", "C", "C", "Si", "Si", "Si", "Si", "Si", "Si", "Mg", "Mg", "Mg", "Mg", "Mg", "Mg", "Mg", "Mg", "Mg", "Mg", "Mg", "Mg", "Mg", "Mg", "Mg", "Mg", "Mg", "Mg", "Mg", "Mg", "Mg", "Mg", "Mg", "Mg"], "cartesian_positions_angstrom": [[-6.374, -9.032, -15.283], [-2.299, -2.895, -15.167], [-7.442, -5.93, -15.131], [-5.392, -2.139, -14.875], [-3.328, -8.218, -14.86], [-4.367, -5.198, -14.784], [-1.529, -0.918, -12.936], [-5.828, -7.211, -12.819], [-6.456, -4.089, -12.769], [-4.666, -0.265, -12.61], [-3.325, -3.207, -12.136], [-2.92, -6.402, -12.147], [-4.903, -4.613, -10.354], [-7.374, -7.713, -10.35], [-1.238, -1.539, -10.343], [-4.866, -7.687, -10.343], [-7.458, -4.607, -10.335], [-4.94, -1.549, -10.314], [-7.684, -6.16, -9.278], [-1.529, 0.006, -9.272], [-4.634, -6.146, -9.262], [-1.541, -3.074, -9.256], [-4.606, -0.001, -9.258], [-4.644, -3.086, -9.249], [-3.08, -6.149, -8.204], [-3.088, -3.077, -8.194], [-3.072, -9.206, -8.176], [-3.068, -0.022, -8.176], [-6.157, -6.156, -8.143], [-6.168, -3.075, -8.134], [-3.079, -4.616, -7.102], [-3.077, -7.674, -7.092], [-3.078, -1.55, -7.086], [-6.155, -7.708, -7.084], [-6.159, -1.518, -7.081], [-6.162, -4.616, -7.063], [-7.697, -7.694, -5.991], [-4.614, -7.694, -5.99], [-4.617, -1.536, -5.99], [-1.541, -1.536, -5.988], [-4.613, -4.618, -5.989], [-1.548, -4.617, -5.986], [-1.541, -3.077, -4.902], [-1.54, 0.003, -4.902], [-4.617, -3.077, -4.904], [-4.618, 0.002, -4.903], [-7.698, -6.156, -4.902], [-4.617, -6.156, -4.902], [-6.157, -6.157, -3.81], [-6.157, -3.079, -3.81], [-3.079, -6.157, -3.81], [-3.079, -3.079, -3.81], [-3.079, 0.0, -3.81], [0.0, 0.0, -3.81], [-6.157, -4.618, -2.721], [-6.157, -1.539, -2.721], [-3.079, -4.618, -2.721], [-3.079, -1.539, -2.721], [-6.157, -7.696, -2.721], [-3.079, -7.696, -2.721], [-4.618, -7.696, -1.633], [-4.618, -4.618, -1.633], [-7.696, -7.696, -1.633], [-1.539, -4.618, -1.633], [-1.539, -1.539, -1.633], [-4.618, -1.539, -1.633], [-4.618, -6.157, -0.544], [-4.618, -3.079, -0.544], [-7.696, -6.157, -0.544], [-1.539, -3.079, -0.544], [-1.539, 0.0, -0.544], [-4.618, 0.0, -0.544], [-3.079, -9.236, 0.544], [-3.079, -6.157, 0.544], [-6.157, -9.236, 0.544], [-6.157, -6.157, 0.544], [-6.157, -3.079, 0.544], [-3.079, -3.079, 0.544], [-3.079, -7.696, 1.633], [-3.079, -4.618, 1.633], [-6.157, -7.696, 1.633], [-6.157, -4.618, 1.633], [-6.157, -1.539, 1.633], [-3.079, -1.539, 1.633], [-4.618, -1.539, 2.721], [-7.696, -7.696, 2.721], [-1.539, -1.539, 2.721], [-4.618, -7.696, 2.721], [-4.618, -4.618, 2.721], [-1.539, -4.618, 2.721], [-7.696, -9.236, 3.81], [-7.696, -6.157, 3.81], [-4.618, -9.236, 3.81], [-4.618, -6.157, 3.81], [-4.618, -3.079, 3.81], [-1.539, -3.079, 3.81], [-3.078, -3.08, 4.897], [-6.157, -9.241, 4.896], [-6.157, -3.083, 4.899], [-3.078, -9.234, 4.899], [-3.078, -6.162, 4.897], [-6.157, -6.155, 4.896], [-6.157, -7.699, 5.978], [-3.079, -4.62, 5.983], [-6.157, -1.541, 5.988], [-3.077, -7.697, 6.003], [-3.078, -1.544, 5.998], [-6.159, -4.62, 6.002], [-4.635, -7.696, 7.076], [-7.677, -7.695, 7.079], [-4.605, -4.626, 7.08], [-1.555, -4.624, 7.082], [-1.531, -1.545, 7.08], [-4.624, -1.544, 7.079], [-4.621, -9.241, 8.164], [-4.625, -6.162, 8.169], [-7.693, -6.16, 8.172], [-4.607, -0.006, 8.168], [-4.618, -3.079, 8.167], [-1.542, -3.078, 8.176], [-3.078, -6.413, 9.231], [-3.074, -9.032, 9.234], [-6.163, -3.318, 9.25], [-6.165, -5.92, 9.272], [-3.08, -2.927, 9.272], [-3.07, -0.145, 9.274], [-4.732, -1.664, 11.194], [-1.574, -1.336, 11.37], [-3.432, -4.753, 11.324], [-5.824, -7.535, 11.465], [-2.716, -7.816, 11.538], [-6.542, -4.404, 11.676], [-2.762, -3.068, 13.727], [-3.925, -0.057, 13.727], [-7.891, -6.184, 13.783], [-4.817, -5.569, 14.009], [-5.878, -2.457, 14.043], [-3.978, -8.685, 14.058], [-7.174, -4.385, 16.152], [-2.088, -1.32, 16.176], [-6.165, -7.481, 16.149], [-4.136, -3.668, 16.523], [-5.201, -0.584, 16.526], [-3.124, -6.75, 16.522], [-5.439, -5.642, 18.558], [-6.458, -2.538, 18.574], [-4.415, -8.706, 18.603], [-2.394, -4.875, 18.967], [-3.425, -1.775, 18.968], [-7.534, -7.966, 18.967]]}, "structure_relaxed_in_r2scan": {"lattice_angstrom": [[-6.157, 0.0, 0.0], [-3.079, -9.236, 0.0], [-1.365, -3.78, 36.147]], "species": ["Mg", "Mg", "Mg", "Mg", "Mg", "Mg", "Mg", "Mg", "Mg", "Mg", "Mg", "Mg", "Si", "Si", "Si", "Si", "Si", "Si", "C", "C", "C", "C", "C", "C", "Si", "Si", "Si", "Si", "Si", "Si", "C", "C", "C", "C", "C", "C", "Si", "Si", "Si", "Si", "Si", "Si", "C", "C", "C", "C", "C", "C", "Si", "Si", "Si", "Si", "Si", "Si", "C", "C", "C", "C", "C", "C", "Si", "Si", "Si", "Si", "Si", "Si", "C", "C", "C", "C", "C", "C", "Si", "Si", "Si", "Si", "Si", "Si", "C", "C", "C", "C", "C", "C", "Si", "Si", "Si", "Si", "Si", "Si", "C", "C", "C", "C", "C", "C", "Si", "Si", "Si", "Si", "Si", "Si", "C", "C", "C", "C", "C", "C", "Si", "Si", "Si", "Si", "Si", "Si", "C", "C", "C", "C", "C", "C", "Si", "Si", "Si", "Si", "Si", "Si", "Mg", "Mg", "Mg", "Mg", "Mg", "Mg", "Mg", "Mg", "Mg", "Mg", "Mg", "Mg", "Mg", "Mg", "Mg", "Mg", "Mg", "Mg", "Mg", "Mg", "Mg", "Mg", "Mg", "Mg"], "cartesian_positions_angstrom": [[-6.355, -9.125, -15.271], [-2.285, -2.994, -15.146], [-7.424, -6.049, -15.093], [-5.38, -2.22, -14.852], [-3.308, -8.334, -14.866], [-4.351, -5.301, -14.756], [-1.503, -0.994, -12.938], [-5.801, -7.318, -12.788], [-6.407, -4.19, -12.707], [-4.648, -0.334, -12.608], [-3.286, -3.223, -12.064], [-2.917, -6.484, -12.132], [-4.858, -4.612, -10.362], [-7.408, -7.714, -10.358], [-1.256, -1.528, -10.35], [-4.824, -7.677, -10.35], [-7.516, -4.604, -10.346], [-4.915, -1.542, -10.311], [-7.68, -6.156, -9.282], [-1.532, 0.015, -9.274], [-4.64, -6.137, -9.264], [-1.538, -3.068, -9.262], [-4.605, 0.007, -9.255], [-4.643, -3.083, -9.252], [-3.081, -6.143, -8.206], [-3.086, -3.073, -8.196], [-3.074, -9.195, -8.18], [-3.068, -0.019, -8.18], [-6.159, -6.152, -8.148], [-6.168, -3.07, -8.141], [-3.078, -4.612, -7.1], [-3.079, -7.67, -7.088], [-3.077, -1.546, -7.085], [-6.156, -7.703, -7.083], [-6.159, -1.515, -7.083], [-6.164, -4.613, -7.063], [-7.697, -7.691, -5.992], [-4.617, -7.69, -5.991], [-4.617, -1.533, -5.993], [-1.54, -1.534, -5.99], [-4.613, -4.615, -5.991], [-1.549, -4.614, -5.987], [-1.541, -3.075, -4.9], [-1.54, 0.005, -4.901], [-4.617, -3.075, -4.903], [-4.618, 0.004, -4.902], [-7.698, -6.154, -4.9], [-4.617, -6.153, -4.9], [-6.157, -6.157, -3.81], [-6.157, -3.079, -3.81], [-3.079, -6.157, -3.81], [-3.079, -3.079, -3.81], [-3.079, 0.0, -3.81], [0.0, 0.0, -3.81], [-6.157, -4.618, -2.721], [-6.157, -1.539, -2.721], [-3.079, -4.618, -2.721], [-3.079, -1.539, -2.721], [-6.157, -7.696, -2.721], [-3.079, -7.696, -2.721], [-4.618, -7.696, -1.633], [-4.618, -4.618, -1.633], [-7.696, -7.696, -1.633], [-1.539, -4.618, -1.633], [-1.539, -1.539, -1.633], [-4.618, -1.539, -1.633], [-4.618, -6.157, -0.544], [-4.618, -3.079, -0.544], [-7.696, -6.157, -0.544], [-1.539, -3.079, -0.544], [-1.539, 0.0, -0.544], [-4.618, 0.0, -0.544], [-3.079, -9.236, 0.544], [-3.079, -6.157, 0.544], [-6.157, -9.236, 0.544], [-6.157, -6.157, 0.544], [-6.157, -3.079, 0.544], [-3.079, -3.079, 0.544], [-3.079, -7.696, 1.633], [-3.079, -4.618, 1.633], [-6.157, -7.696, 1.633], [-6.157, -4.618, 1.633], [-6.157, -1.539, 1.633], [-3.079, -1.539, 1.633], [-4.618, -1.539, 2.721], [-7.696, -7.696, 2.721], [-1.539, -1.539, 2.721], [-4.618, -7.696, 2.721], [-4.618, -4.618, 2.721], [-1.539, -4.618, 2.721], [-7.696, -9.236, 3.81], [-7.696, -6.157, 3.81], [-4.618, -9.236, 3.81], [-4.618, -6.157, 3.81], [-4.618, -3.079, 3.81], [-1.539, -3.079, 3.81], [-3.078, -3.078, 4.899], [-6.156, -9.243, 4.899], [-6.157, -3.085, 4.902], [-3.078, -9.233, 4.902], [-3.077, -6.164, 4.901], [-6.158, -6.155, 4.901], [-6.154, -7.702, 5.976], [-3.079, -4.621, 5.981], [-6.155, -1.541, 5.983], [-3.074, -7.7, 6.008], [-3.075, -1.545, 6.002], [-6.161, -4.621, 6.008], [-4.636, -7.698, 7.082], [-7.669, -7.698, 7.085], [-4.6, -4.629, 7.082], [-1.562, -4.626, 7.091], [-1.522, -1.546, 7.084], [-4.628, -1.544, 7.081], [-4.608, -9.246, 8.164], [-4.623, -6.166, 8.17], [-7.695, -6.165, 8.171], [-4.595, -0.01, 8.174], [-4.619, -3.082, 8.159], [-1.548, -3.078, 8.185], [-3.077, -6.415, 9.238], [-3.066, -9.023, 9.234], [-6.158, -3.338, 9.244], [-6.163, -5.925, 9.265], [-3.092, -2.908, 9.267], [-3.054, -0.161, 9.274], [-4.793, -1.7, 11.178], [-1.626, -1.237, 11.462], [-3.466, -4.762, 11.306], [-5.89, -7.519, 11.464], [-2.798, -7.829, 11.552], [-6.554, -4.407, 11.679], [-2.796, -3.091, 13.733], [-3.955, -0.079, 13.725], [-7.896, -6.214, 13.777], [-4.832, -5.555, 14.022], [-5.93, -2.411, 14.075], [-4.002, -8.626, 14.116], [-7.17, -4.362, 16.138], [-2.089, -1.317, 16.157], [-6.169, -7.467, 16.121], [-4.146, -3.611, 16.52], [-5.208, -0.539, 16.518], [-3.127, -6.694, 16.504], [-5.436, -5.566, 18.519], [-6.427, -2.483, 18.545], [-4.385, -8.657, 18.547], [-2.385, -4.79, 18.921], [-3.392, -1.711, 18.927], [-7.507, -7.899, 18.926]]}}], "notes_on_the_results": {"notes": ["the search could add or remove atoms at the chemical potentials given, as if from a reservoir, and the interface energy includes what that gained; had the two crystals been their only source, with pure elements left over, the same cells would give 2.01 J/m², or less if those elements reacted in turn"]}, "run_times": ["structure search with the learned potential PET-MAD, 2 runs (150 to 200 atoms): 680 to 814 s each on 16 vCPUs (AMD EPYC).", "r²SCAN relaxation in our DFT code, 2 runs (150 to 200 atoms): 160 to 176 s each on 16 vCPUs (Intel Xeon).", "r²SCAN single point in our DFT code (200 atoms): 336 s on 16 vCPUs (AMD EPYC).", "r²SCAN single point in our DFT code (150 atoms): 167 s on 16 vCPUs (Intel Xeon)."]}